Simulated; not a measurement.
{"formula": "Ba2CaOsO6", "space_group": "Fm-3m", "property": "Bader charges", "method": {"name": "r²SCAN, with Bader's analysis of the density", "program": "our DFT code", "known_error": "In our tests on over 100 crystals, our DFT code's and VASP's mean charges of an element differed by 0.01 e in the median, and by about 0.3 e at most, in perchlorates, where our DFT code's match a calculation with all the electrons."}, "notes": ["A Bader charge is not an oxidation state: in a salt it's usually smaller, and in an alloy it also counts how the atoms share the space.", "Our own script averages the atoms' charges, and gives any maximum of the density on a bond between two like atoms of a non-metal or metalloid to those atoms.", "Electrons between the atoms, as in an electride, count as an atom's unless the density has a maximum there.", "The values leave out spin–orbit coupling.", "The remaining notes are on the crystal's structure and ground state.", "Without a U, r²SCAN can turn an insulating oxide or halide with moments into a metal.", "The magnetic orders were compared without spin–orbit coupling, which is strong on Os, and can change which is lowest.", "r²SCAN can give a metal moments that are too large, or that the real one lacks, and can choose the wrong order."], "caution": "The crystal's structure or ground state is in some doubt; see the notes after the results.", "structure": {"cell": {"a": 8.365}, "sites": [["Ba", "8c", 0.25, 0.25, 0.25], ["Ca", "4a", 0, 0, 0], ["Os", "4b", 0.5, 0.5, 0.5], ["O", "24e", 0.2705, 0, 0]], "relaxed_in": "r²SCAN", "starting_structure": "a measured one from the Crystallography Open Database"}, "values": {"mean_charges_e": {"Ba": 1.6, "Ca": 1.56, "Os": 2.56, "O": -1.22}, "mean_basin_volumes_Å3": {"Ba": 22.9, "Ca": 10.6, "Os": 9.7, "O": 13.4}}, "ground_state": {"method": "r²SCAN", "program": "our DFT code", "energy_above_hull_meV_per_atom": 0, "magnetic_order": "ferromagnetic", "kind_of_order_is_decided_in_this_method": false}, "notes_on_the_results": {"notes": ["The remaining notes are on the crystal's structure and ground state.", "The magnetic order is undecided, since the lowest states are too close to rank with confidence.", "The Os ions lie on a symmetry axis and, by a rough count from the net moment, may have their d level partly filled. Uniform strains that split it led to no clearly lower state, but no run started from a Jahn–Teller distortion that alternates from ion to ion. So r²SCAN could have missed a gap that needs such a distortion, or an order of the orbitals or charges."]}, "run_times": {"this_property": ["Our DFT code, r²SCAN single point with Bader charges (10 atoms, 1,024 k-points, spin-polarised): 38 s on 4 vCPUs (AMD EPYC)."]}}